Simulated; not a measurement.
{"guest": "Cl", "face": "Rh(111)", "about": "Cl on the face and between the atoms under it. That bears on whether it gathers at the face of a growing film of Rh, or is buried in it. The face was cut from the crystal with a = 3.81 Å. In r²SCAN+rVV10 a thinner clean slab has a lower magnetic state, which isn't used.", "coverage": "1 Cl atom in the cell, or 1.8 on each nm²", "method": "Plane-wave PAW DFT in VASP 6.6.1, with its usual datasets at 450 eV. rev-vdW-DF2 made the structures, from the proposals of the learned potential PET-MAD. RPBE, BEEF-vdW and r²SCAN+rVV10 are single points on those, with all lengths scaled to each one's own lattice. The face is an ideal one, in a small cell with no other defect, and energies are electronic unless they say otherwise. The slab is Rh54, 10.9 Å thick with its lowest 18 atoms held, in a cell of 0.56 nm² by 24.5 Å. Its k-mesh is 3×3 for structures and 4×4 shifted for energies, which are extrapolated from a Gaussian smearing of 0.2 eV, and have a dipole correction. The slab's runs have no spin, and each state was tested for a magnet from one start in rev-vdW-DF2. Against rev-vdW-DF2's, lengths are +1.2% in RPBE, +1.2% in BEEF-vdW, -0.3% in r²SCAN+rVV10. A depth is measured from the surface that a ball of radius 4 Å traces as it rolls over the film's nuclei. An atom is on the face where that is negative, shallow down to 2.15 Å, and deep from there to 4.3 Å.", "search": "PET-MAD relaxed 46 starts of the atom, on the face and under it, and found 6 minima that leave the other atoms on their sites. DFT relaxed the lowest few of each zone, and also started in up to three shallow holes where PET-MAD has no minimum. A zone's state is the lowest that ended there. Any structure in which whole planes of the film had slid was set aside, even if lower, since these values are for the unfaulted film. PET-MAD then tried 9 bands between near minima, and 48 pushes of the atom. A top is the highest saddle that DFT converged on the lowest route that was found between two states, and was followed down on both sides. A route may begin at any site on the face whose depth is less than −0.8 Å, since moves along the face are taken to be easier. A lower state or route may exist, and a hop this near the face needn't have the bulk's barrier.", "known_errors": ["Our check against measurements, mostly quoted ones, had only lone atoms in pure metals, with no halogen and only two on a lattice site. It added the interstitials' zero-point energies. For the deepest H's energy against the enthalpy of solution in the bulk, in 14 cases (H), rev-vdW-DF2 was off by a mean 0.11 eV (24% of their mean size), and by 21% in the changes between them, which met our mark. The first figure is 42% in RPBE, 52% in BEEF-vdW and 23% in r²SCAN+rVV10. For the face's state against the deepest, beside the enthalpy of segregation, in 15 cases (C, S, Si and H), rev-vdW-DF2 was off by a mean 0.29 eV (23% of their mean size), and by 56% in the changes between them, which missed our mark. The first figure is 25% in RPBE, 25% in BEEF-vdW and 30% in r²SCAN+rVV10. Those on a lattice site were off by 0.70 eV (50%) and 0.75 eV (79%), against measurements that we had marked beforehand as weak.", "For the barriers against measured ones, most of which are of diffusion in the bulk and were set beside the inner hop's, in 15 cases (C, H, N and O), rev-vdW-DF2 was off by a mean 0.24 eV (18% of their mean size), and by 34% in the changes between them, which missed our mark. The first figure is 17% in RPBE, 19% in BEEF-vdW and 19% in r²SCAN+rVV10.", "In random samples, the differences between a case's states and tops moved by a mean 0.01 eV (1% of their mean size) and at most 0.10 eV, in 174 cases, with two more k-points each way in rev-vdW-DF2. Lone atoms' formation energies then moved by a mean 0.01 eV (1% of their mean size) and at most 0.14 eV, in 171 cases. The Bader charges' grid wasn't tested.", "Our DFT code, a second code with its own datasets, differed on the energies between states and tops by a mean 0.02 eV (1% of their mean size) and at most 0.14 eV, in 122 cases, and in r²SCAN+rVV10 by a mean 0.02 eV (1% of their mean size) and at most 0.15 eV, in 122 cases. It didn't repeat the formation energies.", "On lattice sites, a larger slab moved those differences in rev-vdW-DF2 by a mean 0.11 eV (13% of their mean size) and at most 0.53 eV, in 18 cases, and the formation energies by a mean 0.09 eV (5% of their mean size) and at most 0.59 eV, in 20 cases.", "Between the atoms, a larger slab moved those differences in rev-vdW-DF2 by a mean 0.08 eV (4% of their mean size) and at most 0.37 eV, in 9 cases, and the formation energies by a mean 0.05 eV (4% of their mean size) and at most 0.20 eV, in 9 cases.", "With three times the starts, on the same potential, 1 of 119 states and 1 of 15 tops were new or over 0.05 eV lower."], "states": {"on the face": {"formation_energy_eV": {"from": "HCl less ½ H2, in the gas", "rev-vdW-DF2": -1.35, "RPBE": -0.8, "BEEF-vdW": -1.09, "r²SCAN+rVV10": -1.48, "range": "0.68 eV, 58% of their mean size", "signs": "agree"}, "in_rev-vdW-DF2": {"depth_Å": -2.13, "height_over_the_clean_face's_outermost_atoms_Å": 1.86, "nearest_neighbours_Å": {"Rh": [2.43, 2.43, 2.43]}, "bader_charge_e": -0.36, "largest_move_of_a_film_atom_Å": 0.06, "strain_energy_of_the_film_without_its_guests_on_the_structures_mesh_eV": 0.09, "wavenumbers_cm-1": "131 135 228", "it_and_its_neighbours_Å": "Cl 0.00 0.00 1.86; Rh 1.39 0.80 0.03; Rh 0.00 -1.61 0.03; Rh -1.39 0.80 0.03"}}, "shallow": "No minimum was found that leaves the other atoms on their sites. DFT's starts there ended 3 on the face.", "deep": {"formation_energy_eV": {"from": "HCl less ½ H2, in the gas", "rev-vdW-DF2": 6.1, "RPBE": 6.39, "BEEF-vdW": 6.07, "r²SCAN+rVV10": 6.28, "range": "0.32 eV, 5% of their mean size", "signs": "agree"}, "energy_over_that_on_the_face_eV": {"rev-vdW-DF2": 7.45, "RPBE": 7.19, "BEEF-vdW": 7.16, "r²SCAN+rVV10": 7.76, "range": "0.60 eV, 8% of their mean size", "signs": "agree"}, "in_rev-vdW-DF2": {"depth_Å": 3.25, "height_over_the_clean_face's_outermost_atoms_Å": -3.12, "nearest_neighbours_Å": {"Rh": [2.17, 2.17, 2.17, 2.17, 2.17, 2.17]}, "bader_charge_e": -0.34, "largest_move_of_a_film_atom_Å": 0.4, "strain_energy_of_the_film_without_its_guests_on_the_structures_mesh_eV": 2.72, "wavenumbers_cm-1": "376 379 423", "it_and_its_neighbours_Å": "Cl 0.00 0.00 -3.12; Rh 1.49 -0.86 -4.44; Rh 0.00 1.72 -4.44; Rh -1.49 -0.86 -4.44; Rh 1.49 0.86 -1.79; Rh 0.00 -1.72 -1.79; Rh -1.49 0.86 -1.79"}}}, "doubts": ["Some of these results are doubtful; see the notes after them."], "notes_on_the_results": {"doubts": ["The deep state isn't the lowest that was found. A structure with one of the film's atoms moved by over 1.5 Å lies 1.12 eV lower, in rev-vdW-DF2 on the structures' mesh, and such structures weren't sought for themselves."]}, "run_times": ["rev-vdW-DF2 single points on a crystal at several volumes in VASP (1 atoms): 361 s on 16 vCPUs (AMD EPYC).", "RPBE single points on a crystal at several volumes in VASP (1 atoms): 28 s on 16 vCPUs (Intel Xeon).", "BEEF-vdW single points on a crystal at several volumes in VASP (1 atoms): 242 s on 16 vCPUs (Intel Xeon).", "r²SCAN+rVV10 single points on a crystal at several volumes in VASP (1 atoms): 82 s on 16 vCPUs (AMD EPYC).", "a search with the learned potential PET-MAD, 5 runs (54 to 55 atoms): 17 to 2,248 s each on 16 vCPUs (AMD EPYC, Intel Xeon).", "rev-vdW-DF2 relaxation of a slab in VASP, with the learned potential PET-MAD choosing the steps, 12 runs (54 to 55 atoms): 965 to 7,672 s each on 16 vCPUs (AMD EPYC).", "rev-vdW-DF2 single point on a slab in VASP, with Bader's charges by critic2, 4 runs (54 to 55 atoms): 925 to 1,509 s each on 16 vCPUs (AMD EPYC, Intel Xeon).", "RPBE, BEEF-vdW and r²SCAN+rVV10 single points on a slab in VASP, 4 runs (54 to 55 atoms): 2,144 to 4,270 s each on 16 vCPUs (AMD EPYC, Intel Xeon).", "rev-vdW-DF2 test for spin in VASP (54 atoms): 7,492 s on 16 vCPUs (AMD EPYC).", "rev-vdW-DF2 test for spin, force constants of a guest, and single point without it in VASP, 3 runs (55 atoms): 3,995 to 4,365 s each on 16 vCPUs (AMD EPYC, Intel Xeon).", "rev-vdW-DF2 search for a saddle in VASP, with the learned potential PET-MAD choosing the steps, 4 runs (55 atoms): 2,060 to 3,070 s each on 16 vCPUs (AMD EPYC, Intel Xeon).", "rev-vdW-DF2 relaxations from a saddle's two sides in VASP, with the learned potential PET-MAD choosing the steps (55 atoms): 3,619 s on 16 vCPUs (Intel Xeon).", "rev-vdW-DF2 band between two minima in VASP, with the learned potential PET-MAD choosing the steps (55 atoms): 25,024 s on 32 vCPUs (AMD EPYC).", "rev-vdW-DF2 relaxation of a molecule, and its single points in four functionals, in VASP, 2 runs (2 atoms): 132 to 182 s each on 16 vCPUs (AMD EPYC)."]}